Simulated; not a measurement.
{"formula": "Mg2Ir2Ge", "space_group": "Immm", "property": "surface energy and work function", "of": {"face": "(0 1 1)", "termination": "half a plane of Ge, with Ir at 1.21 Å beneath it as cut"}, "method": {"name": "r²SCAN on a slab", "program": "dft", "known_error": "In our r²SCAN tests, work functions were 0.2 eV too low on average and up to 0.7 (37 faces of 16 crystals), and five elements' mean surface energies within 21% of measurement; compounds' are untested."}, "notes": ["The surface stress is rough: in our test on one face of a metal, it went from 0.8 to 1.9 N/m with the mesh and the thickness.", "The cut leaves half of one plane on each side, and a face that ends in a whole plane can have very different values.", "The cut breaks 21.3 Mg–Ge (3.08 to 3.19 Å), 10.7 Ir–Ge (2.43 Å), 10.7 Mg–Ir (2.82 Å) and 5.3 Ir–Ir (2.95 Å) bonds per nm², besides 10.7 Mg–Mg (3.46 Å) contacts, for the two new faces together.", "The slab is bare and stoichiometric. A learned potential (PET-OMat) chose its cut and starting positions, from which r²SCAN relaxed it. A reconstruction may have been missed, and no other thickness was tried.", "The values leave out spin–orbit coupling."], "structure": {"cell": {"a": 3.852, "b": 5.524, "c": 8.007}, "sites": [["Mg", "4i", 0, 0, 0.3004], ["Ir", "4g", 0, 0.2669, 0], ["Ge", "2b", 0, 0.5, 0.5]], "relaxed_in": "r²SCAN", "starting_structure": "a calculated one from the Open Quantum Materials Database", "slab": {"atoms": 30, "thickness_A": 13.6, "surface_cell": {"a": 5.23, "b": 7.55, "gamma": 71.5}}}, "values": {"surface_energy_J_per_m2": 1.65, "work_function_eV": 4.49, "tensile_surface_stress_averaged_over_directions_N_per_m": 1.7, "outer_atoms_move_out_from_slab_middle_A": {"Ge": -0.18}}, "ground_state": {"method": "r²SCAN", "program": "dft", "energy_above_hull_meV_per_atom": 9, "magnetic_order": "none"}, "notes_on_the_results": {"notes": ["Another cut of this face gives 1.7 J/m², as the mean of its two sides."]}, "run_times": {"this_property": ["The learned potential PET-OMat, first guess at the structure, which DFT may not use (5 atoms): 10 s on 4 vCPUs (AMD EPYC).", "The learned potential PET-OMat, screening and relaxations of candidate slabs, 3 runs (at most 112 atoms): from 39 s (1 face) to 2.2 min (12 faces) on 16 vCPUs (AMD EPYC), summing to 3.7 min.", "r²SCAN relaxation in a fixed cell, 5 runs (cell with vacuum): from 23 s (20 atoms, 70 k-points, 5 steps) to 63 s (40 atoms, 28 k-points, 6 steps) on 16 vCPUs, summing to 3.6 min.", "r²SCAN single point, 7 runs: from 13 s (20 atoms, 150 k-points, cell with vacuum) to 2.3 min (30 atoms, 88 k-points, cell with vacuum) on 16 vCPUs, summing to 7.8 min.", "r²SCAN single point, 2 runs (5 atoms): 49 s (2,299 k-points) and 86 s (2,550 k-points) on 4 vCPUs (Intel Xeon).", "Together these used 4.2 vCPU-hours.", "These runs were for 5 cuts of its faces together."]}}